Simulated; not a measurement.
{"subject": "Segregation of Mo in place of Al to the coincidence interface of Al3Sc(111) with N-terminated WC-type TaN(0001)", "series": ["Guests in place of Al at the coincidence interface of Al3Sc(111) with N-terminated WC-type TaN(0001), in which the guest changes", "Mo in place of Al at the interfaces of Al3Sc (L12), in which the other material or the faces that meet changes"], "method": "Plane-wave PAW r²SCAN, at a cutoff of 510 eV, with no spin–orbit coupling, zero-point energy or entropy. The periodic cell has 156 sites and one guest for every 0.87 nm² of the interface, 10.0 Å from its images. Its size is fixed, and its second interface, whose atoms are held, is 13.1 Å away across the Al3Sc. The learned potential PET-MAD proposed forms at the interface from 24 starts. r²SCAN relaxed 3 of those forms, mostly the likeliest to be lowest. The perfect crystal, in a cell of 108 sites, was searched likewise. Throughout, the perfect crystal included, the guest replaces one Al atom. It may prefer another sort of site, which isn't compared here. A guest beside a vacancy wasn't tried, and a large one may lie lower there. Nor was it tried on the sites of the TaN or inside that, where it may lie lower. Relaxations ran to 0.015 eV/Å, looser than the program's default, on 4 k-points with a Gaussian smearing of 0.25 eV. Each energy is a single point on 28 k-points, at a smearing of 0.15 eV, with a search for lower electronic states, extrapolated to no smearing. In those the program solves a few k-points and interpolates to the rest, which isn't its default, and the search's trials take a coarser mesh. The other cells' meshes are about as dense. The other methods are such single points on r²SCAN's lowest structures, scaled to their own volume of Al3Sc: PBEsol (480 eV, lengths × 0.9961) and RPBE (480 eV, lengths × 1.0128). Neighbours are an element's atoms up to 1.25 times as far as its nearest. A segregation energy is a form's energy less that of the guest's lowest form in the perfect crystal, so a negative one means that the interface binds it. Whether the guest would dissolve or precipitate isn't tested.", "known_errors": "In our tests on 6 cases at interfaces, twice the area moved the lowest segregation energy by 0.04 eV on average (8% of the mean size, and at most 0.11 eV), and the change in the work of separation by 0.07 eV on average (8% of the mean size, and at most 0.18 eV). Harder searches on other potentials found a form over 0.05 eV lower, in the bulk or at the interface, in none of 20 random cases, and on the faces in 4 of 20. None of those tests had a compound wire or SiO2. ", "lab_check": "Too few measurements could be compared to pass or fail our segregation energies at interfaces. Against the only one, a loosely measured enthalpy at Al's interface with Al₂O₃, r²SCAN bound the guest too weakly, by 57% of the measured size.", "clean_interface": {"method": "r²SCAN", "surface_cells_of_wire_and_partner": [1, 4], "angle_between_their_shortest_lattice_vectors_deg": 0.0, "wire_strain_percent": 0, "partner_principal_strains_percent": [-1.6, -1.6], "wire_thickness_A": 13.1, "partner_thickness_A": 9.9, "wire_atoms_in_a_full_layer": 12, "wire_atoms_added_at_the_interface": 0, "wires_outer_layers": [{"atoms": 12, "spacing_from_the_partners_first_layer_A": 1.2}], "pairs_across_the_interface": {"Al-N": {"shortest_A": 2.01, "within_2.3_A": {"pairs_per_nm2": 31.1, "mean_A": 2.02}}, "Al-Ta": {"shortest_A": 3.06, "within_3.49_A": {"pairs_per_nm2": 31.1, "mean_A": 3.08}}, "Sc-N": {"shortest_A": 2.17, "within_2.89_A": {"pairs_per_nm2": 10.4, "mean_A": 2.17}}, "Sc-Ta": {"shortest_A": 3.2, "within_4.08_A": {"pairs_per_nm2": 10.4, "mean_A": 3.2}}}, "work_of_separation_J_m2": 5.52, "work_of_parting_one_layer_within_the_wire_J_m2": 2.63, "found_by": "learned potentials' searches over translations and the number of the wire's formula units, with the lowest forms relaxed in r²SCAN. The orientation and termination were chosen, and the interface was kept sharp."}, "doubts": ["Some of these results are doubtful; see the notes after them."], "in_the_perfect_crystal": [{"form": "in place of Al", "r²SCAN": {"site_without_the_guest": {"neighbours": "4 Sc at a mean 2.89 Å and 8 Al at a mean 2.89 Å", "Voronoi_volume_A3": 17.1}, "guest_to_neighbours_A": {"Al": [2.8, 2.8, 2.8, 2.8, 2.8, 2.8, 2.8, 2.8], "Sc": [2.92, 2.92, 2.92, 2.92]}, "guest_Voronoi_volume_A3": 16.1, "largest_move_of_the_host_A": 0.1, "guest_Bader_charge_e": -1.28}}], "at_the_interface": [{"form": "in place of Al, 3.1 Å from the plane (the tightest site)", "such_places_per_nm2": 10.37, "note": "The guest has moved to a site of the host's other element, or that element has taken its own, so this is more than one defect.", "r²SCAN": {"site_without_the_guest": {"neighbours": "3 N at a mean 2.02 Å", "Voronoi_volume_A3": 12.8}, "guest_off_that_site_A": 3.05, "guest_to_neighbours_A": {"Al": [2.72, 2.74, 2.74, 2.82, 2.82, 2.82, 2.82, 2.86, 2.86, 3.03, 3.03], "Sc": [3.01]}, "guest_Voronoi_volume_A3": 16.4, "largest_move_of_the_host_A": 2.88, "guest_Bader_charge_e": -1.58, "segregation_energy_eV": -0.76}}, {"form": "in place of Al, 3.0 Å from the plane (the roomiest site)", "such_places_per_nm2": 10.37, "r²SCAN": {"site_without_the_guest": {"neighbours": "4 Sc at a mean 2.87 Å, 8 Al at a mean 2.91 Å and 3 N at a mean 3.94 Å", "Voronoi_volume_A3": 17.2}, "guest_to_neighbours_A": {"Al": [2.77, 2.77, 2.8, 2.81, 2.84, 2.84, 2.84, 2.84], "Sc": [2.81, 2.92, 2.93, 2.94]}, "guest_Voronoi_volume_A3": 16.2, "largest_move_of_the_host_A": 0.12, "guest_Bader_charge_e": -1.38, "segregation_energy_eV": -0.22}}, {"form": "in place of Al, 0.6 Å from the plane (the tightest site)", "such_places_per_nm2": 10.37, "r²SCAN": {"site_without_the_guest": {"neighbours": "3 N at a mean 2.02 Å", "Voronoi_volume_A3": 12.8}, "guest_to_neighbours_A": {"N": [2.24, 2.24, 2.24], "Al": [2.71, 2.71, 2.81, 2.81, 2.87, 2.87], "Sc": [2.77, 2.84, 2.84]}, "guest_Voronoi_volume_A3": 13.1, "largest_move_of_the_host_A": 0.11, "guest_Bader_charge_e": -1.08, "segregation_energy_eV": 0.54}}], "lowest_form": {"segregation_energy_eV": {"r²SCAN": -0.22, "PBEsol": -0.24, "RPBE": -0.2}, "agreement": "The methods agree on the sign. In r²SCAN, PBEsol and RPBE the interface binds the guest. They span 0.04 eV, or 17% of the largest."}, "cohesion": {"method": "The cell is parted between its two materials by 13 Å of vacuum, with a dipole correction, and relaxed. The change in the work of separation is the guest's energy on the faces less that in its lowest form at the interface (Rice and Wang's measure), so a positive one strengthens it and a negative one embrittles it. This is ideal brittle parting, with no plasticity, and it matters only as far as the guest gathers there. r²SCAN relaxed 2 of the potential's forms on the faces. The two materials stay joined at the cell's second interface.", "lab_check": "This sort missed its lab check, of the sign of a guest's effect on adhesion. With the guest in the lowest form that counted on either face, r²SCAN (in some cases r²SCAN+rVV10) had the right sign in 12 of 13 cases where it lowers a measured adhesion, and in 6 of 11 where it raises one (3 of 11 before we found values on oxides' faces unsound, and stopped counting them). With the guest kept on the wire's face those were 9 of 13 and 9 of 11. Most of the measurements are loose, and a bare face can be far more reactive than a real one.", "doubts": ["Some of these results are doubtful; see the notes after them."], "with_the_guest_on_the_face_of_the_wire": {"form": "in place of Al, 2.5 Å beneath the outermost plane of the face of Al3Sc", "r²SCAN": {"site_without_the_guest": {"neighbours": "8 Al at a mean 2.92 Å and 4 Sc at a mean 2.89 Å", "Voronoi_volume_A3": 17.3}, "guest_to_neighbours_A": {"Al": [2.81, 2.81, 2.82, 2.82, 2.84, 2.84, 2.87, 2.87], "Sc": [2.83, 2.91, 2.91, 2.92]}, "guest_Voronoi_volume_A3": 16.4, "largest_move_of_the_host_A": 0.16, "guest_Bader_charge_e": -1.21, "change_in_work_function_eV": -0.08, "segregation_energy_eV": 0.11}, "change_in_work_of_separation_eV_per_guest": {"r²SCAN": 0.33, "PBEsol": 0.37, "RPBE": 0.4}, "at_this_coverage": {"r²SCAN": {"J_m2": 0.06, "percent_of_the_clean_work": 1.1}}, "agreement": "The methods agree on the sign. In r²SCAN, PBEsol and RPBE it raises the work of this parting, which may not be the easiest. They span 0.07 eV, or 18% of the largest."}, "with_the_guest_on_the_face_of_the_other_material": "No form there counted, so there's no value, though that parting may be the easier one.", "notes_on_the_results": {"doubts": ["The clean Al3Sc parts more easily within itself, so this isn't where the joint would break, and its own atoms may also gain by staying on the other face.", "So its faces are metastable, and the value of a guest that disturbs them is unsure by up to about 1.4 eV."]}}, "structure": {"about": "The lowest form at the interface, relaxed in r²SCAN, in Å, from the guest outwards. The interface is normal to z.", "cell": [[8.669, 5.005, 0.0], [-8.669, 5.005, 0.0], [-2.89, 1.668, 22.965]], "atoms": "Mo 0.00 0.00 0.00; Al 2.77 0.01 -0.01; Al 1.37 -2.41 -0.01; Al 1.33 0.85 2.31; Al -0.07 -1.59 2.31; Sc -1.48 0.85 2.23; Al -0.06 1.63 -2.32; Al -1.45 2.44 -0.05; Al -2.84 0.03 -0.05; Al -1.45 -0.77 -2.32; Sc 1.42 2.55 -0.03; Sc -1.51 -2.51 -0.03; Sc 1.43 -0.83 -2.42; N 1.43 -0.83 3.48; N -0.01 1.71 3.57; N -1.49 -0.85 3.57; Al 0.00 3.32 2.38; Al -2.88 -1.67 2.38; Al 2.84 1.69 -2.42; Al -0.05 -3.31 -2.41; Al 2.91 -1.68 2.39; Al -2.94 1.69 -2.41; N 2.81 1.69 3.56; N -0.07 -3.29 3.56; Sc 4.30 0.86 2.25; Al 2.79 3.31 2.39; Al -1.48 -4.08 2.39; Ta -0.04 0.02 4.95; N -2.96 1.71 3.58; Sc 4.29 -2.48 -0.03; Al 4.30 -0.81 -2.40; Al 2.85 -3.32 -2.40; Al 1.38 4.17 -2.42; Al -4.38 -2.46 -0.02; Al -2.92 -3.29 -2.42; Al 1.39 0.87 -4.77; Al -0.06 -1.65 -4.77; Al -2.96 3.33 2.38; Al -4.36 0.89 2.38; Sc -4.39 -0.81 -2.38; Sc -1.49 0.86 -4.77; N -1.48 4.20 3.47; N -4.38 -0.82 3.47; N 4.30 -0.85 3.57; N 1.41 4.16 3.58; N -2.90 -3.30 3.58; Ta 2.85 0.02 4.96; Ta 1.41 -2.49 4.96; Ta 1.41 2.52 4.98; Ta -1.48 -2.48 4.98; Al 5.76 0.00 -0.02; Ta -1.49 2.52 4.96; Ta -2.93 0.02 4.96; Al -5.79 0.02 -0.02; Al 2.86 -1.66 -4.78; Al -0.04 3.35 -4.77; Al -2.92 -1.64 -4.77; Sc 4.30 0.86 -4.77; Sc 1.40 -4.16 -4.76; Al 2.84 3.35 -4.78; Al -1.49 -4.14 -4.78; Al -4.38 0.86 -4.78; N 1.40 -0.82 6.41; N -0.04 1.68 6.42; N -1.48 -0.81 6.41; N -5.79 1.70 3.57; Ta 4.29 2.52 4.96; Ta -0.04 5.03 4.96; Ta -4.37 2.52 4.98; Al -0.07 0.04 -7.11; N 2.85 1.68 6.42; N -0.04 -3.32 6.42; N -2.93 1.68 6.42; Ta 5.74 0.02 4.96; Sc 7.17 -0.80 -2.38; Al 5.73 -1.65 -4.78; Ta -5.82 0.02 4.96; Sc -7.27 0.85 2.25; Al 2.87 0.03 -7.11; Al 1.40 -2.51 -7.11; Al -2.92 0.04 -7.11; Al -1.49 2.50 -7.11; N 4.29 -0.81 6.42; Sc 1.39 2.52 -7.22; Sc -1.49 -2.48 -7.22; N -1.48 4.19 6.41; N -4.38 -0.82 6.41; Ta -0.04 0.02 7.86; Ta 2.85 0.02 7.86; Ta 1.40 -2.48 7.86; Ta 1.40 2.52 7.86; Ta -1.49 -2.48 7.86; Ta -1.49 2.52 7.86; Ta -2.93 0.02 7.86; Al 8.61 0.01 -0.03; Al 4.29 2.50 -7.11; Al -0.03 -4.97 -7.11; Sc 4.29 -2.48 -7.22; N 5.73 1.68 6.42; N -5.82 1.68 6.42; Al 5.71 0.04 -7.11; Al -5.85 0.03 -7.11; Ta 4.29 2.52 7.86; Ta -0.04 5.02 7.86; Ta -4.38 2.52 7.87; N 1.40 -0.82 9.31; N -0.04 1.69 9.31; N -1.49 -0.81 9.31; Sc 1.40 -0.82 -9.39; N -7.26 -0.81 6.42; Ta 5.74 0.02 7.86; Al -0.01 1.70 -9.63; Al -1.49 -0.85 -9.63; Ta -5.82 0.02 7.86; N 2.85 1.69 9.31; N -0.04 -3.32 9.31; N -2.93 1.69 9.31; Al 2.82 1.70 -9.63; Al -0.07 -3.30 -9.63; Al -2.96 1.70 -9.63; N 4.29 -0.81 9.31; N 1.40 4.19 9.31; N -1.49 4.19 9.31; N -4.38 -0.82 9.31; Sc -4.38 -0.82 -9.39; Al 4.29 -0.85 -9.63; Al 2.88 -3.30 -9.63; Al 1.40 4.16 -9.63; Al -2.90 -3.30 -9.63; Ta -0.05 0.02 10.76; N -0.09 0.04 -10.77; N 5.74 1.69 9.31; N -5.82 1.69 9.31; Ta 2.85 0.02 10.76; Ta 1.40 -2.49 10.76; Ta 1.40 2.52 10.76; Ta -1.49 -2.48 10.76; N -1.49 2.47 -10.77; N -2.89 0.04 -10.77; N 2.89 0.04 -10.77; N 1.40 -2.53 -10.77; Ta -1.49 2.52 10.76; Ta -2.93 0.02 10.76; N 1.40 2.52 -10.84; N -1.49 -2.48 -10.84; Sc 7.18 -0.82 -9.39; N 4.29 2.47 -10.77; N 0.00 -4.96 -10.77; Ta 4.29 2.52 10.76; Ta -4.38 2.52 10.76; N 4.29 -2.48 -10.84; N 5.69 0.04 -10.77; Ta 5.73 0.02 10.76; Ta -5.83 0.02 10.76; N -5.87 0.04 -10.77; Ta -8.71 0.02 10.76"}, "notes_on_the_results": {"doubts": ["A form at the interface that relaxed about 0.5 eV lower isn't counted, since in it the guest or a host's atom moved to the other element's site."]}, "run_times": ["relaxations with the learned potential PET-MAD, which propose the guest's sites, 3 runs (108 to 156 atoms): 44 to 171 s each on 16 vCPUs (AMD EPYC, Intel Xeon).", "r²SCAN relaxation, 12 runs (108 to 156 atoms): 79 to 655 s each on 8 vCPUs (AMD EPYC, AMD EPYC 9755, Intel Xeon).", "r²SCAN single point, with a search for lower electronic states, in the DFT code, 2 runs (108 atoms): 355 to 523 s each on 8 vCPUs (AMD EPYC, Intel Xeon).", "PBEsol stresses of the perfect crystal, for its lattice, in the DFT code (4 atoms): 5 s on 16 vCPUs (AMD EPYC).", "PBEsol single point, with a search for lower electronic states, in the DFT code, 2 runs (108 atoms): 137 to 434 s each on 8 vCPUs (AMD EPYC, Intel Xeon).", "RPBE stresses of the perfect crystal, for its lattice, in the DFT code (4 atoms): 5 s on 16 vCPUs (AMD EPYC).", "RPBE single point, with a search for lower electronic states, in the DFT code, 2 runs (108 atoms): 166 to 645 s each on 8 vCPUs (AMD EPYC, Intel Xeon).", "r²SCAN single point, with a search for lower electronic states, in the DFT code, 5 runs (156 atoms): 660 to 3,619 s each on 16 vCPUs (AMD EPYC, AMD EPYC 9755, Intel Xeon, Intel Xeon 6975P-C).", "PBEsol single point, with a search for lower electronic states, in the DFT code, 2 runs (156 atoms): 31 to 77 s each on one H100.", "PBEsol single point, with a search for lower electronic states, in the DFT code, 2 runs (156 atoms): 28 to 46 s each on one H200.", "RPBE single point, with a search for lower electronic states, in the DFT code, 2 runs (156 atoms): 31 to 164 s each on one H100.", "RPBE single point, with a search for lower electronic states, in the DFT code, 2 runs (156 atoms): 23 to 92 s each on one H200.", "r²SCAN single point, with a search for lower electronic states, in the DFT code (156 atoms): 187 s on one H200."]}